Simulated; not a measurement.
{"formula": "Sr2FeGa3", "space_group": "P6_3/mmc", "property": "relaxed structure and formation energy", "method": {"name": "r²SCAN", "program": "dft", "known_error": "On magnetic metals in our tests, it missed measured formation enthalpies by 0.08 eV per atom and volumes by 2% on average. Its competing phases and elements may have used any of our builds. Put on one zero, their energies agreed within 0.13 meV per atom in nine of ten, but about one magnetic run in fifty ended in another state."}, "notes": ["The hull is built from a list of measured and predicted phases of these elements, in the same method. Most of those were relaxed by a learned potential and then loosely by DFT, which in a few left the potential's cell as it was.", "In our tests the cohesive energies of 22 transition metals missed by 0.4 eV per atom on average, and a compound carries its elements' errors in proportion.", "The states at the Fermi level are averaged over about 0.1 eV.", "Our list of phases has no other structure of this formula, so none was compared.", "r²SCAN puts the magnetic metals Cr, Fe and Co too low in energy beside many of their compounds, so one that has been made can seem unstable, most of all where that element is among its competing phases. In our tests, the formation energies of CoSb, Co₂P, Zr₂Co, HfCo₂, FeGe, FeSi and Cr₃Si lay about 0.1 to 0.2 eV per atom above measured ones, but those of Pt's alloys with Cr or Fe (CrPt₃, FePt, FePt₃ and Fe₃Pt) lay about as far below.", "r²SCAN can give a metal moments that are too large, or that the real one lacks, and can choose the wrong order."], "caution": "Some of these results are doubtful; see the notes after them.", "structure": {"cell": {"a": 6.092, "c": 8.421}, "sites": [["Sr", "4f", "1/3", "2/3", 0.0479], ["Fe", "2a", 0, 0, 0], ["Ga", "6h", 0.8549, 0.7098, 0.25]], "relaxed_in": "r²SCAN", "before_relaxation": {"source": "a guess, made by putting other elements into a known structure and scaling its cell", "space_group": "P6_3/mmc", "cell": {"a": 5.777, "c": 9.031}, "sites": [["Sr", "4f", "1/3", "2/3", 0.0509], ["Fe", "2a", 0, 0, 0], ["Ga", "6h", 0.8394, 0.6788, 0.25]]}}, "values": {"formation_energy_eV_per_atom": -0.276, "energy_above_hull_meV_per_atom": 192, "cohesive_energy_eV_per_atom": 3.07, "band_gap_eV": 0.0, "states_at_fermi_level_per_eV_per_atom": 0.32, "unenhanced_sommerfeld_coefficient_mJ_per_K2_per_mol_of_atoms": 0.75, "density_g_per_cm3": 5.4, "volume_Å3_per_atom": 22.55, "magnetic_order": "antiferromagnetic", "kind_of_order_is_decided_in_this_method": false, "net_moment_μB_per_formula_unit": 0.0, "dimensions_of_bonding": 3, "is_polar": false, "nearest_neighbours_Å": {"Fe–Ga": 2.6, "Sr–Ga": 3.2}, "neighbours": {"Sr": "9 Ga (3 at 3.20 and 6 at 3.50 Å), 4 Sr (1 at 3.40 and 3 at 3.61 Å) and 3 Fe at 3.54 Å", "Fe": "6 Ga at 2.60 Å and 6 Sr at 3.54 Å [icosahedron]", "Ga": "2 Fe at 2.60 Å, 2 Ga at 2.65 Å and 6 Sr (2 at 3.20 and 4 at 3.50 Å) [2 more Ga at 3.44 Å]"}, "lowest_mixture_of_other_formulas": [{"formula": "SrGa2", "space_group": "P6/mmm", "share_of_atoms": 0.556, "formation_energy_eV_per_atom": -0.602, "structure_is_from": "the Materials Project"}, {"formula": "Sr8Ga7", "space_group": "P2_13", "share_of_atoms": 0.278, "formation_energy_eV_per_atom": -0.481, "structure_is_from": "the Materials Project"}, {"formula": "Fe", "share_of_atoms": 0.167}], "energy_above_that_mixture_meV_per_atom": 192}, "notes_on_the_results": {"notes": ["DFT reaches this structure both by itself and after a learned potential has taken the relaxation's first steps. No distortion of lower symmetry was looked for, except any that an order of spins or orbitals brings, so the crystal may be unstable against one.", "The formation energy is relative to fcc Sr (ferromagnetic in r²SCAN, unlike the real metal; the moments lower that metal by about 8 meV per Sr atom), ferromagnetic bcc Fe and α-Ga.", "The magnetic order is undecided, since the lowest states are too close to rank with confidence."]}, "run_times": {"relaxation_and_ground_state": ["The learned potential PET-OMat, first guess at the structure, which DFT may not use (12 atoms): 10 s on 4 vCPUs (AMD EPYC).", "r²SCAN single point, 7 runs (12 atoms): from 13 s (48 k-points, spin-polarised) to 30 s (288 k-points, spin-polarised, light settings) on 4 vCPUs, summing to 2.4 min.", "r²SCAN single point, 8 runs (spin-polarised): from 10 s (12 atoms, 245 k-points, light settings) to 42 s (24 atoms, 192 k-points) on 16 vCPUs (AMD EPYC), summing to 2.8 min.", "r²SCAN relaxation, 4 runs (spin-polarised): from 12 s (12 atoms, 75 k-points, 7 steps) to 43 s (24 atoms, 192 k-points, 4 steps) on 16 vCPUs (AMD EPYC), summing to 90 s.", "r²SCAN single point with band energies (12 atoms, 384 k-points, bands at 136 k-points, spin-polarised): 35 s on 16 vCPUs (AMD EPYC).", "Together these used 88 vCPU-minutes."]}}